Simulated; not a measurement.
{"fragment": "Cl", "formula": "Cl", "face": "θ-CuAl₂(101)", "about": "Part of a network of reactions for the thermal atomic layer deposition of CuAl2 on itself. The slab was cut from the crystal at rev-vdW-DF2's lattice (a = 6.044, c = 4.870 Å), and is 6.3 Å thick, with its lowest 42% of atoms held and Al and Cu outermost. In rev-vdW-DF2 its surface energy is 20% above that of the lowest face that was tried, (001), at chemical potentials midway between those of the film's equilibria with its two neighbouring solids. In rev-vdW-DF2's tests of this slab with Cl, CO and an adatom, a finer k-mesh than the energies' moved an energy of adsorption by up to 0.03 eV (2.5%), a wider cell (where the site was the same) by 0.01 eV (1.1%), and more held layers by 0.11 eV (10.4%), where the percentages are of those energies' mean size. By rev-vdW-DF2's static energies this ending would take up more Al even at the film's Al-poor limit, so a lone fragment here binds to a face that would probably be partly covered. The film is taken to be this form of the crystal, though it may grow in another, or be amorphous.", "method": "Plane-wave PAW DFT. rev-vdW-DF2 made the structures and vibrations, from starts that learned potentials proposed, and r²SCAN+rVV10, optB88-vdW and RPBE are single points on those structures. optB88-vdW is close kin to rev-vdW-DF2, so their agreement shows little, and RPBE has no dispersion, so it binds large fragments too weakly. A star marks what is adsorbed. Each fragment is alone in its cell on a clean face, where a film that grows is crowded and rough. Energies are electronic, with no zero-point energy unless they say so. The slab is Al48Cu24, with its lowest 30 atoms held, in a cell of 1.41 nm² by 22.5 Å, with a dipole correction. Its k-mesh is 2×2 shifted for structures and 3×3 shifted for energies, which are extrapolated from a Gaussian smearing of 0.2 eV. Each energy had a search for lower electronic states. rev-vdW-DF2's also tested for a magnet, and the other methods have spin only where it found one. Free molecules and solids were relaxed in rev-vdW-DF2 too, in cells and meshes of their own, and each method has one cutoff for them and the slab. Atoms count as bonded within 1.22 times the sum of their covalent radii plus 0.1 Å, and hollows of different stacking aren't told apart. Wavenumbers are with the slab held still, so by the reduced mass the stretch of a bond to one of its atoms is too low, by up to about half where that atom is much the lighter.", "search": "The learned potential PET-MAD relaxed 32 starts, which were made by docking it at random sites. Another learned potential relaxed 48 more starts. DFT relaxed 2 of the proposed structures.", "known_errors": ["Against 9 binding energies of H, O and small molecules on Ru, Rh and Ir, derived from measurements, the mean absolute error was 0.33 eV (29% of the mean size) in rev-vdW-DF2, 0.49 (43%) in r²SCAN+rVV10, 0.33 (29%) in optB88-vdW and 0.29 (25%) in RPBE. In rev-vdW-DF2, all of them were too strong. RPBE's error is mostly that of NH₃ and two alkanes, which it binds too weakly or not at all. In rev-vdW-DF2, 7 differences between them of over 0.2 eV (0.61 on average) were 25% off, and 100% had the right sign. So rev-vdW-DF2 missed our pass mark (0.2 eV and 25%, with differences under 50% off and 85% right in sign). Trends between faces are barely tested. No measured case had a halogen, a precursor or a large ligand, or was on Mo or a compound.", "A random 75 early fragments were searched again, about three times as hard and from another seed. In rev-vdW-DF2 that found a state over 0.1 eV lower (3% of a mean formation energy) in 6 of them, by at most 0.8 eV. The larger ones among them had had about 50 to 65 starts on PET-MAD, where later ones have 112."], "adsorption_energy_eV": {"reaction": "Cl(g) → Cl*", "unpaired_electrons_in_the_gas": 1, "rev-vdW-DF2": -3.82, "r²SCAN+rVV10": -3.99, "optB88-vdW": -3.81, "RPBE": -3.43, "range": "0.56 eV, 15% of their mean size (0.18 eV without RPBE)", "signs": "agree"}, "formation_energy_eV": {"reaction": "HCl(g) → Cl* + 0.5 H2(g)", "rev-vdW-DF2": -1.55, "r²SCAN+rVV10": -1.72, "optB88-vdW": -1.61, "RPBE": -1.22, "range": "0.50 eV, 33% of their mean size (0.17 eV without RPBE)", "signs": "agree"}, "desorption": {"about": "Whole, by detailed balance with an ideal gas, assuming that every collision sticks with no barrier, on 15 sites a nm². It may react sooner. The adsorbate's atoms vibrate harmonically on a rigid slab, with imaginary modes and those under 50 cm⁻¹ raised to that, which understates the entropy of what is loosely bound.", "°C": [200, 300, 400], "rev-vdW-DF2_zero_point_change_on_adsorbing_eV": 0.03, "free_energy_of_adsorption_at_10_Pa_eV": {"rev-vdW-DF2": [-2.85, -2.65, -2.44], "r²SCAN+rVV10": [-3.02, -2.81, -2.61], "optB88-vdW": [-2.84, -2.64, -2.44], "RPBE": [-2.45, -2.25, -2.05]}, "log10_rate_constant_per_s": {"rev-vdW-DF2": [-26.2, -19.2, -14.2], "r²SCAN+rVV10": [-28.0, -20.7, -15.5], "optB88-vdW": [-26.1, -19.1, -14.2], "RPBE": [-22.0, -15.7, -11.3], "range": [6.0, 5.0, 4.2], "range_without_RPBE": [1.9, 1.6, 1.3]}}, "in_rev-vdW-DF2": {"bonded": "Cl to 1 Al and 1 Cu", "bonds_to_the_slab_Å": {"Cl1–Al(s)": [2.22], "Cl1–Cu(s)": [2.52]}, "bader_charge_e": -0.77, "work_function_eV": {"clean": 4.6, "with_it": 4.71}, "d_band_centre_of_the_bonded_atoms_when_clean_eV": -3.3, "largest_move_of_a_slab_atom_Å": 0.18, "wavenumbers_cm-1": "56 107 269", "structure_Å": "Cl1 0.00 0.00 1.74; Cu(s) 0.69 -1.32 -0.29; Al(s) -0.76 1.01 -0.08"}, "run_times": ["a search for a fragment's poses with the learned potential PET-MAD (73 atoms): 49 s on 16 vCPUs (Intel Xeon).", "relaxations with a learned potential, and not DFT (73 atoms): 4 s on one shared H100.", "rev-vdW-DF2 relaxation of a slab, 3 runs (72 to 73 atoms): 39 to 92 s each on 16 vCPUs (AMD EPYC, Intel Xeon).", "rev-vdW-DF2 single point on a slab, with a search for lower electronic states, 3 runs (72 to 73 atoms): 18 to 276 s each on 16 vCPUs (AMD EPYC, Intel Xeon).", "r²SCAN+rVV10 single point on a slab, with a search for lower electronic states, 2 runs (72 to 73 atoms): 152 to 373 s each on 16 vCPUs (Intel Xeon).", "optB88-vdW single point on a slab, with a search for lower electronic states, 2 runs (72 to 73 atoms): 28 to 63 s each on 16 vCPUs (AMD EPYC).", "RPBE single point on a slab, with a search for lower electronic states, 2 runs (72 to 73 atoms): 21 to 34 s each on 16 vCPUs (AMD EPYC, Intel Xeon).", "rev-vdW-DF2 force constants of an adsorbate by finite differences in the DFT code (73 atoms): 53 s on 16 vCPUs (AMD EPYC)."]}